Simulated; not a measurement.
{"formula": "C15H15Hf", "space_group": "P6_3/m", "property": "refractive index and optical absorption", "method": {"name": "r²SCAN+rVV10 by independent particles, moved to HSE06's gap, without excitons, local fields, phonons or spin–orbit coupling", "program": "dft", "known_error": "We have no test on magnets, and in our tests on 54 other crystals with direct gaps over 1.2 eV, it missed the refractive index measured below the gap by 3% on average."}, "notes": ["In a magnet one shift for all transitions is crude, and those within an ion's own shell, which colour many such crystals, are missing.", "The onsets share the error of HSE06's gap. We have no test on such magnets, and in our tests on 44 magnetic insulators of 3d metals HSE06 missed the measured gap by 0.7 eV on average.", "Coordinates of k are in the reciprocal axes of the conventional cell.", "The remaining notes are on the crystal's structure and ground state.", "Without a U, the gap in r²SCAN+rVV10 of a compound with moments on an open d shell can be several times too narrow.", "r²SCAN+rVV10 can choose the wrong magnetic order, or give one to a crystal that really has none."], "caution": "The crystal's structure or ground state is in some doubt; see the notes after the results.", "values": {"refractive_index_at_long_wavelengths": 1.93, "electronic_permittivity": 3.73, "refractive_index_at_589_nm": 1.99, "birefringence_at_long_wavelengths": 0.001, "birefringence_at_589_nm": 0.003, "abbe_number": null, "onset_of_direct_absorption_at_1_per_μm_eV": 3.2, "onset_above_band_gap_eV": 1.19, "onset_of_direct_absorption_at_10_per_μm_eV": 4.44, "direct_absorption_at_589_nm_per_μm": 0, "efficiency_of_an_ideal_solar_cell_0.5_μm_thick_by_direct_absorption_percent": 1.2}, "structure": {"cell": {"a": 7.884, "c": 9.983}, "sites": [["Hf", "2c", "1/3", "2/3", 0.25], ["C", "6h", 0.121, 0.2948, 0.25], ["C", "12i", 0.0218, 0.4369, 0.6797], ["C", "12i", 0.1044, 0.7581, 0.1353], ["H", "6h", 0.2657, 0.036, 0.25], ["H", "12i", 0.0994, 0.5637, 0.6159], ["H", "12i", 0.1314, 0.8077, 0.0326]], "relaxed_in": "r²SCAN+rVV10", "starting_structure": "a measured one from the Crystallography Open Database"}, "ground_state": {"method": "r²SCAN+rVV10", "program": "dft", "energy_above_hull_meV_per_atom": 200, "magnetic_order": "ferromagnetic", "kind_of_order_is_decided_in_this_method": false}, "notes_on_the_results": {"notes": ["Every transition is moved up by 0.59 eV, which makes the least direct gap 3.15 eV, as in HSE06. The band gap in HSE06 is 2.01 eV, and without a phonon or the flip of a spin nothing is absorbed between the two.", "The transition across r²SCAN+rVV10's least direct gap, at a point near k = (0.39, 0.22, 0), is weak: its Kane energy 2|p|²/m is 0.02 eV, as a mean over polarisations (0.03 across c and 0.00 along c). Several states lie at each end, and the Kane energy is summed over those at one end. The first transition at that point whose mean Kane energy is 1 eV or more lies 1.62 eV higher.", "The polarisations' onsets lie close together: their spread, from where one reaches 1 per μm to where all do, is 0.05 eV.", "Up to 10 eV, the mean ε₂, smoothed by 0.1 eV, has 5 peaks, of which the lowest in energy and the most prominent are 0.23 at 3.4 eV, 5.2 at 5.4 eV, 8.1 at 6.3 eV and 4.5 at 8.4 eV.", "The mean index rises by 0.0477 from 656 to 486 nm, for an Abbe number of 20.8, which doesn't count, since with the flip of a spin the crystal could absorb some of that light across its band gap.", "Sunlight (AM1.5G) offers 14.4 mA/cm² above the band gap of 2.01 eV, of which a film 500 nm thick on a mirror, with no reflection at its front, absorbs 0.8 by direct transitions. With only the radiative loss of a perfect absorber with that gap, a film's efficiency would be 1.2%.", "The remaining notes are on the crystal's structure and ground state.", "Its volume ends 5% smaller than in the measured structure from which it began. The calculation leaves out thermal and zero-point expansion.", "The magnetic order is undecided, since the lowest states are too close to rank with confidence.", "The gap depends on the order: in r²SCAN+rVV10 and on the same k-points, another state, with opposed spins and no net moment, has a gap that is 0.08 eV wider."]}, "run_times": {"this_property": ["HSE06 single point with band energies (62 atoms, 3×3×3 k-mesh, bands at 6 k-points, spin-polarised): 2.1 min on 16 vCPUs (Intel Xeon).", "r²SCAN+rVV10 single point with independent-particle optics (62 atoms, 144 k-points, 251 bands, k·p interpolation between the k-points, spin-polarised): 84 s on 16 vCPUs (AMD EPYC).", "r²SCAN+rVV10 single point with independent-particle optics (62 atoms, 144 k-points, 1 k-point for the optics, 94 empty bands, spin-polarised): 74 s on 16 vCPUs (AMD EPYC).", "Together these used 76 vCPU-minutes."]}}